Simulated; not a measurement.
{"formula": "AgCuHgGeSe4", "space_group": "I-4", "property": "phonon spectrum", "method": {"name": "harmonic phonons by finite displacements in r²SCAN+rVV10", "program": "The DFT code for the forces and phonopy 4.13 for the dynamical matrices, with our own scripts for the force constants, their interpolation and the sums", "known_error": "In our tests on crystals that r²SCAN makes metals without moments, the entropy at 298 K was typically 2% from the measured one and at worst 13% too low (13 crystals), the highest optical frequency at Γ, without any longitudinal shift, typically 4% and at worst 14% (14), and the zone's boundary wasn't tested. Those tests had phonopy's usual interpolation, and not this one, which hasn't been tested against measurement. It's least sure for the softest sound waves, which it can make too stiff or too soft, and so for the displacements, above all in layers, chains or molecules."}, "notes": ["The force constants are from frozen waves at 4 distinct wavevectors, on a superlattice that is at least 11 Å across. The softest waves were calculated again with more k-points.", "The electrons are smeared by 0.15 eV, which weakens any anomaly that comes from the Fermi surface.", "The sums over the modes are given whether or not the crystal survives to each temperature, and leave out anharmonicity, thermal expansion and the electrons' part.", "The k-points can move a metal's low modes far: in our tests a denser mesh raised one by half in one metal, and made a large imaginary one real in another.", "An instability that the Fermi surface causes between the calculated wavevectors could be missed, as could a weak one to a uniform strain.", "The Debye temperature is that of a Debye spectrum with the same mean frequency, and can lie far from the usual one, which rests on the sound waves.", "Wavevectors q are in the reciprocal axes of the conventional cell.", "The values leave out spin–orbit coupling.", "The remaining notes are on the crystal's structure and ground state.", "r²SCAN+rVV10 puts Cu's and Ag's filled d levels too high, so such a compound's gap is typically 0.6 to 1.1 eV too narrow, and can close."], "caution": "Some of these results are doubtful; see the notes after them.", "structure": {"cell": {"a": 5.894, "c": 11.236}, "sites": [["Ag", "2a", 0, 0, 0], ["Cu", "2b", 0, 0, 0.5], ["Hg", "2c", 0, 0.5, 0.25], ["Ge", "2d", 0, 0.5, 0.75], ["Se", "8g", 0.2117, 0.2559, 0.6209]], "relaxed_in": "r²SCAN+rVV10", "starting_structure": "a calculated one from the Open Quantum Materials Database"}, "values": {"has_imaginary_modes": false, "highest_frequency_cm-1": 272, "optical_frequencies_at_gamma_cm-1": [20, 20, 42, 42, 73, 73, 120, 120, 131, 160, 162, 162, 163, 171, 190, 190, 195, 205, 247, 247, 265], "frequencies_at_zone_boundary_cm-1": {"q = (0, 0, 1)": [23, 23, 28, 34, 37, 37, 68, 68, 99, 100, 128, 128, 157, 157, 158, 161, 185, 188, 192, 192, 203, 253, 253, 271], "q = (1/2, 0, 1/2)": [25, 28, 34, 40, 45, 54, 65, 74, 98, 108, 117, 127, 142, 155, 164, 169, 177, 190, 195, 198, 201, 254, 256, 262], "q = (1/2, 1/2, 0)": [26, 27, 29, 30, 37, 43, 64, 65, 106, 111, 122, 132, 148, 149, 160, 164, 184, 187, 193, 199, 202, 249, 254, 272]}, "dispersion_cm-1": {"(ζ, 0, 0)": {"ζ = 0": [0, 0, 0, 20, 20, 42, 42, 73, 73, 120, 120, 131, 160, 162, 162, 163, 171, 190, 190, 195, 205, 247, 247, 265], "ζ = 1/4*": [21, 23, 25, 30, 44, 48, 51, 72, 75, 116, 120, 132, 148, 158, 163, 169, 172, 190, 193, 196, 204, 250, 253, 261], "ζ = 1/2*": [25, 29, 34, 38, 47, 56, 64, 74, 92, 112, 117, 126, 143, 155, 164, 169, 177, 189, 195, 198, 201, 253, 258, 261], "ζ = 3/4*": [27, 31, 31, 33, 40, 44, 67, 71, 103, 107, 122, 124, 149, 155, 161, 165, 182, 188, 194, 195, 202, 253, 257, 266], "ζ = 1": [23, 23, 28, 34, 37, 37, 68, 68, 99, 100, 128, 128, 157, 157, 158, 161, 185, 188, 192, 192, 203, 253, 253, 271]}, "(ζ, ζ, 0)": {"ζ = 0": [0, 0, 0, 20, 20, 42, 42, 73, 73, 120, 120, 131, 160, 162, 162, 163, 171, 190, 190, 195, 205, 247, 247, 265], "ζ = 1/8*": [16, 16, 21, 25, 36, 44, 46, 72, 75, 118, 120, 132, 154, 157, 163, 167, 172, 190, 192, 196, 204, 249, 250, 263], "ζ = 1/4*": [22, 27, 28, 29, 44, 54, 60, 70, 79, 115, 121, 134, 149, 153, 163, 168, 175, 189, 194, 198, 203, 251, 253, 263], "ζ = 3/8*": [25, 28, 31, 32, 40, 47, 62, 68, 96, 113, 122, 133, 147, 149, 161, 166, 179, 189, 194, 198, 202, 251, 254, 268], "ζ = 1/2": [26, 27, 29, 30, 37, 43, 64, 65, 106, 111, 122, 132, 148, 149, 160, 164, 184, 187, 193, 199, 202, 249, 254, 272]}, "(0, 0, ζ)": {"ζ = 0": [0, 0, 0, 20, 20, 42, 42, 73, 73, 120, 120, 131, 160, 162, 162, 163, 171, 190, 190, 195, 205, 247, 247, 265], "ζ = 1/4*": [12, 12, 21, 21, 23, 40, 44, 73, 73, 121, 121, 130, 160, 161, 161, 161, 173, 191, 191, 195, 205, 248, 248, 265], "ζ = 1/2*": [19, 19, 28, 28, 33, 36, 59, 71, 71, 124, 124, 126, 158, 159, 159, 161, 177, 191, 191, 194, 204, 250, 250, 267], "ζ = 3/4*": [22, 22, 30, 34, 34, 34, 69, 69, 80, 115, 127, 127, 157, 158, 158, 161, 182, 191, 192, 192, 204, 252, 252, 270], "ζ = 1": [23, 23, 28, 34, 37, 37, 68, 68, 99, 100, 128, 128, 157, 157, 158, 161, 185, 188, 192, 192, 203, 253, 253, 271]}}, "density_of_states": {"bin_width_cm-1": 20, "percent_of_modes": [0, 18, 7, 9, 2, 7, 7, 9, 11, 14, 4, 0, 8, 4]}, "mean_frequency_cm-1": 131, "mean_frequency_by_element_cm-1": {"Ag": 78, "Cu": 124, "Hg": 54, "Ge": 189, "Se": 151}, "debye_temperature_of_the_mean_frequency_K": 252, "widest_gap_cm-1": 42, "branch_groups": [{"branches": 12, "range_cm-1": [0, 134], "kinetic_energy_percent": {"Se": 32, "Hg": 23, "Ag": 20, "Cu": 15}}, {"branches": 9, "range_cm-1": [142, 205], "kinetic_energy_percent": {"Se": 76, "Cu": 13}}, {"branches": 3, "range_cm-1": [247, 272], "kinetic_energy_percent": {"Ge": 58, "Se": 41}}], "zero_point_energy_meV_per_atom": 24.4, "vibrational_free_energy_meV_per_atom": {"50 K": 23, "100 K": 15, "200 K": -13, "298 K": -52, "600 K": -215, "1000 K": -491}, "vibrational_entropy_J_per_K_mol_atoms": {"50 K": 9.0, "100 K": 19.1, "200 K": 33.4, "298 K": 42.8, "600 K": 59.8, "1000 K": 72.4}, "isochoric_heat_capacity_J_per_K_mol_atoms": {"50 K": 10.8, "100 K": 18.1, "200 K": 22.7, "298 K": 23.9, "600 K": 24.7, "1000 K": 24.8}, "isochoric_specific_heat_at_298_K_J_per_g_K": 0.251, "mean_on_site_force_constant_N_per_m": {"Ag": 57, "Cu": 72, "Hg": 58, "Ge": 184, "Se": 126}, "rms_displacement_along_one_axis_at_298_K_Å": {"Ag": 0.192, "Cu": 0.155, "Hg": 0.179, "Ge": 0.106, "Se": 0.129}, "rms_displacement_along_one_axis_at_0_K_Å": {"Ag": 0.056, "Cu": 0.056, "Hg": 0.048, "Ge": 0.043, "Se": 0.046}, "rms_displacement_by_axis_at_298_K_Å": {"Ag": {"c": 0.213, "perpendicular to c": 0.18}, "Cu": {"c": 0.154, "perpendicular to c": 0.156}, "Hg": {"c": 0.187, "perpendicular to c": 0.175}, "Ge": {"c": 0.107, "perpendicular to c": 0.105}, "Se": {"c": 0.129, "perpendicular to c": 0.129}}}, "ground_state": {"method": "r²SCAN+rVV10", "program": "dft", "energy_above_hull_meV_per_atom": 12, "magnetic_order": "none"}, "notes_on_the_results": {"notes": ["For the interpolation, each force constant is shared among its pair's periodic images, with weights that fall as the seventh power of their distance, and the shares are then adjusted to meet Born and Huang's conditions of rotational invariance and zero stress. That leaves the modes at the superlattice's own wavevectors as they were calculated.", "The zone's boundary is listed only where a wave doubles the cell. The softest mode there has 63% of its kinetic energy on Hg, 21% on Se and 14% on Ag, and moves the atoms mostly perpendicular to c. Hg moves furthest.", "It's calculated as a metal, without LO–TO splitting, so if the real crystal has a gap, the top of each band of modes may be too low.", "The dispersion's lines are in the reciprocal axes of the conventional cell, and run from Γ up to the wave that doubles the primitive cell. A point with * is interpolated, which is least sure for the lowest branches, and can make a real mode imaginary, or an imaginary one real."]}, "run_times": {"this_property": ["r²SCAN+rVV10 single point, 72 runs: from 22 s (8 atoms, 576 k-points) to 3.0 min (16 atoms, 512 k-points) on 16 vCPUs (AMD EPYC), summing to 1.7 h.", "phonopy, phonon spectrum and thermal properties from given force constants (8 atoms): 2 s on 4 vCPUs (AMD EPYC).", "phonopy, phonon spectrum and thermal properties from given force constants (8 atoms): 1 s on 1 vCPU (Intel Xeon).", "phonopy, phonon density of states from given force constants (8 atoms): 1 s on 1 vCPU (Intel Xeon).", "phonopy, phonon dispersion from given force constants (8 atoms): 1 s on 1 vCPU (Intel Xeon).", "Together these used 28 vCPU-hours."]}}